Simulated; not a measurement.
{"formula": "AcNpO4", "space_group": "C2/c", "property": "Bader charges", "method": {"name": "r²SCAN+U (U = 1 eV on Np), with Bader's analysis of the density", "program": "our DFT code", "known_error": "In our tests on over 100 crystals, our DFT code's and VASP's mean charges of an element differed by 0.01 e in the median, and by about 0.3 e at most, in perchlorates, where our DFT code's match a calculation with all the electrons."}, "notes": ["A Bader charge is not an oxidation state: in a salt it's usually smaller, and in an alloy it also counts how the atoms share the space.", "Our own script averages the atoms' charges, and gives any maximum of the density on a bond between two like atoms of a non-metal or metalloid to those atoms.", "The values leave out spin–orbit coupling.", "The remaining notes are on the crystal's structure and ground state.", "The ground state's moments on neptunium are the spins alone, without the orbital moments that spin–orbit coupling brings. The real moments on neptunium, and their order, may be quite different, or they may vanish.", "r²SCAN+U can choose the wrong magnetic order, or give one to a crystal that really has none."], "caution": "The crystal's structure or ground state is in some doubt; see the notes after the results.", "values": {"mean_charges_e": {"Ac": 2.32, "Np": 2.69, "O": -1.25}, "mean_basin_volumes_Å3": {"Ac": 21.0, "Np": 15.8, "O": 14.4}}, "structure": {"cell": {"a": 7.587, "b": 11.463, "c": 5.632, "beta": 129.58}, "sites": [["Ac", "4e", 0, 0.1305, 0.25], ["Np", "4e", 0, 0.6041, 0.25], ["O", "8f", 0.1675, 0.2759, 0.6887], ["O", "8f", 0.2192, 0.4844, 0.2461]], "relaxed_in": "r²SCAN+U (U = 1 eV on Np)", "starting_structure": "a calculated one from the Open Quantum Materials Database"}, "ground_state": {"method": "r²SCAN+U", "program": "our DFT code", "energy_above_hull_meV_per_atom": 36, "magnetic_order": "ferromagnetic", "kind_of_order_is_decided_in_this_method": false}, "notes_on_the_results": {"notes": ["The remaining notes are on the crystal's structure and ground state.", "The crystal lies 36 meV per atom above another structure of this formula, one from our own calculations in space group C2/c too but with its atoms arranged differently.", "The magnetic order is undecided, since the lowest states are too close to rank with confidence.", "The gap depends on the order: in r²SCAN+U and on the same k-points, another state, with opposed spins and no net moment, has a gap that is 0.11 eV wider."]}, "run_times": {"this_property": ["Our DFT code, r²SCAN+U single point with Bader charges (12 atoms, 288 k-points, spin-polarised): 75 s on 16 vCPUs (Intel Xeon)."]}}